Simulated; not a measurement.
{"formula": "RbNi2F6", "space_group": "Fd-3m", "property": "band gap", "method": {"name": "HSE06, without phonons or spin–orbit coupling", "program": "dft", "known_error": "In our tests HSE06 and r²SCAN disagreed on which magnets are half-metals, as on Co₂MnSi and Co₂FeSi, and we have no test of one spin's gap against measurement."}, "notes": ["HSE06 exaggerates a metal's splitting of the spins, and can make a half-metal of one that really has no such gap, or no moments.", "The calculation keeps the crystal's symmetry, so it could miss a gap that needs orbitals or charges to order, or atoms to pair.", "The remaining notes are on the crystal's structure and ground state.", "r²SCAN+U can choose the wrong magnetic order, or give one to a crystal that really has none."], "caution": "The crystal's structure or ground state is in some doubt; see the notes after the results.", "values": {"band_gap_eV": 0.0, "gap_of_one_spin_eV": 5.59, "sizes_of_the_largest_moments_within_atomic_spheres_μB": {"Ni": 1.44}}, "structure": {"origin_choice": 2, "cell": {"a": 10.067}, "sites": [["Rb", "8a", 0.125, 0.125, 0.125], ["Ni", "16d", 0.5, 0.5, 0.5], ["F", "48f", 0.4288, 0.125, 0.125]], "relaxed_in": "r²SCAN+U (U = 2.4 eV on Ni)", "starting_structure": "a calculated one from the Materials Project"}, "ground_state": {"method": "r²SCAN+U", "program": "dft", "energy_above_hull_meV_per_atom": 21, "band_gap_eV": 0.0, "magnetic_order": "ferromagnetic"}, "notes_on_the_results": {"notes": ["It is a half-metal in HSE06: the minority spin has a gap of 5.59 eV, with the Fermi level about 1.2 eV above the gap's lower edge.", "In r²SCAN+U it is a half-metal too.", "The remaining notes are on the crystal's structure and ground state.", "The crystal's relaxation began in space group Imma with 18 atoms in the primitive cell, and ended within 0.03 Å of the higher symmetry of space group Fd-3m.", "The gap depends on the magnetic order: on the k-points of the final runs in r²SCAN+U, an order with opposed spins at +19.8 meV per Ni has a gap of about 0.5 eV, where the given order has none.", "The crystal comes out as a metal with its U, which suits insulators: a U favours moments, and an order of charges or orbitals that would open a gap can be missed."]}, "run_times": {"this_property": ["HSE06 single point with band energies, 2 runs (18 atoms, 4×4×4 k-mesh, bands at 4 k-points, spin-polarised): 7.5 to 8.8 min each on 16 vCPUs (AMD EPYC).", "PBEsol+U single point, 2 runs (18 atoms, 2×2×2 k-mesh, spin-polarised): 7 to 10 s each on 4 vCPUs (AMD EPYC).", "PBEsol+U search for the lowest filling of the orbitals (18 atoms, 2×2×2 k-mesh, spin-polarised, light settings): 14 s on 4 vCPUs (AMD EPYC).", "Together these used 4.4 vCPU-hours."]}}